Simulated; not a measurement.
{"formula": "KNi2Se3", "space_group": "R-3m", "property": "orbital make-up of the electronic states", "method": {"name": "r²SCAN, with Löwdin's projections of the states", "program": "our DFT code", "known_error": "In our tests on 61 crystals, our DFT code and VASP agreed within 0.05 eV on a centre and 1 point on a share nine times in ten, but another choice of orbitals often changes a share by 10 to 60% of itself, and typically moves a centre by 0.1 eV, or by 0.3 for an early metal's d and 0.7 for a metal's p."}, "notes": ["Our DFT code projects the states on free atoms' orbitals, made orthogonal by Löwdin's method, and our own script averages over energy, so counts and shares are approximate.", "A shell's centre is the mean energy of the middle 80% of its filled states, over all its element's atoms, and its marks are the means around their 10% and 90% points. Its count includes its share of the bonds, so a formally empty shell has one too.", "Energies are from the valence-band top, and states are counted down to −12 eV, or −17 for K 3p and Se 4p. A shell may have gaps between its marks, so its centre is a mean and needn't be a level. Weight in a distant band can pull a mark far out, and the centre too.", "The shares of the highest filled and the lowest empty state are means over any states that are degenerate with them. Those within 0.3 eV can differ, since a flatter band nearby can outweigh that state.", "The rest of the states lies in shells that aren't named, such as most elements' outer s, or in no orbital, as between the atoms. Most metals' empty p shells aren't projected on, so their neighbours' counts and shares take in part of that weight.", "These states are calculated without spin–orbit coupling, which would split Se 4p."], "structure": {"cell": {"a": 6.968, "c": 19.649}, "sites": [["K", "6c", 0, 0, 0.1986], ["Ni", "3a", 0, 0, 0], ["Ni", "9e", 0.5, 0, 0], ["Se", "18h", 0.1621, 0.8379, 0.6058]], "relaxed_in": "r²SCAN", "starting_structure": "a calculated one, made by putting other elements into a structure from the Materials Project or the Crystallography Open Database and relaxing it with the learned potential PET-OMat"}, "values": {"filled_shells": {"K 3p": {"electrons_per_atom": 6.0, "centre_eV": -14.33, "lower_mark_eV": -14.4, "upper_mark_eV": -14.2}, "Ni 3d": {"electrons_per_atom": 8.7, "centre_eV": -1.51, "lower_mark_eV": -3.6, "upper_mark_eV": -0.4}, "Se 4p": {"electrons_per_atom": 4.6, "centre_eV": -3.13, "lower_mark_eV": -5.1, "upper_mark_eV": -0.6}}, "shares_within_0.3_eV_of_the_valence_band_top_percent": {"Ni 3d": 63, "Se 4p": 33, "the rest": 4}, "shares_within_0.3_eV_of_the_conduction_band_bottom_percent": {"Se 4p": 53, "Ni 3d": 41, "the rest": 6}, "shares_of_the_highest_filled_state_percent": {"Se 4p": 62, "Ni 3d": 35, "the rest": 3}, "shares_of_the_lowest_empty_state_percent": {"Se 4p": 47, "Ni 3d": 46, "the rest": 7}}, "ground_state": {"method": "r²SCAN", "program": "our DFT code", "energy_above_hull_meV_per_atom": 4, "magnetic_order": "none"}, "notes_on_the_results": {"notes": ["The highest energy at which K 3p holds most of the states is −14.07 eV, with no empty range between that and the next filled states.", "The remaining notes are on the crystal's structure and ground state.", "At its size, the gap in r²SCAN is typically 20 to 40% too narrow, by our tests, and can be under half the real one."]}, "run_times": {"this_property": ["Our DFT code, r²SCAN single point with density of states (12 atoms, 5×5×5 k-mesh, 10×10×10 k-mesh for the density of states): 32 s on 16 vCPUs (Intel Xeon)."]}}